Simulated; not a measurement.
{"formula": "LaTa3O9", "space_group": "Pnma", "property": "point defect", "of": {"defect": "interstitial La"}, "method": {"name": "HSE06 supercell at one k-point, with the atoms held where r²SCAN left them after a search in PBEsol, and corrected for its size", "program": "VASP 6.6.1, with our DFT code for the band gap and the permittivities, and pydefect 0.10.1 for the correction", "known_error": "This sort of defect wasn't checked systematically, but donors' levels deeper than 0.1 eV were 0.3 eV from measured ones on average, and anion vacancies' 0.5 eV."}, "notes": ["Where La has a partly filled d or f shell, its levels are less sure, since its structures and spins come from semilocal functionals, and a hybrid too can misplace such a shell.", "Only its likeliest places were calculated, so a lower one may have been missed. Only the nearest neighbours are listed, so longer bonds may be left out.", "In such a compound of Ta, HSE06's gap may be too wide as well as too narrow, and the levels' depths err with it.", "The remaining notes are on the crystal's structure and ground state.", "In a wide-gap oxide of Ti, V, Nb, Ta, Mo or W, the gap in r²SCAN is typically 0 to 15% below the measured edge of absorption, by our tests."], "caution": "Some of these results are doubtful; see the notes after them.", "structure": {"cell": {"a": 6.589, "b": 7.685, "c": 12.528}, "sites": [["La", "4c", 0.0486, 0.25, 0.5231], ["Ta", "4a", 0, 0, 0], ["Ta", "8d", 0.2188, 0.0022, 0.2836], ["O", "4c", 0.1918, 0.25, 0.3186], ["O", "4c", 0.2938, 0.25, 0.7959], ["O", "4c", 0.4364, 0.25, 0.5204], ["O", "8d", 0.0271, 0.0327, 0.1565], ["O", "8d", 0.0899, 0.017, 0.6657], ["O", "8d", 0.2165, 0.5278, 0.4568]], "relaxed_in": "r²SCAN", "starting_structure": "a measured one from the Crystallography Open Database"}, "values": {"host_band_gap_eV": 4.29, "stable_charges": null, "transition_levels": [{"charges": "+3/+1", "above_valence_band_eV": null, "below_conduction_band_eV": null}, {"charges": "+1/0", "above_valence_band_eV": null, "below_conduction_band_eV": null}]}, "ground_state": {"method": "r²SCAN", "program": "our DFT code", "energy_above_hull_meV_per_atom": 0, "magnetic_order": "none"}, "notes_on_the_results": {"notes": ["Charges from +3 to +1 were calculated, in a supercell of 104 atoms whose images lie 10.1 Å apart. There, at one mean-value k-point, away from Γ, VASP relaxed eight defect structures with PBEsol, and then, with r²SCAN, the best at each charge that the defect held. A relaxation stops, often at its first step in the second functional, once it is predicted to gain under 4 meV more in the first or 8 meV in the second, and that gain is counted. One that runs out of steps may have up to 50 meV left. The size correction (after Kumagai and Oba) uses a static permittivity taken as 30 to over 200 by axis. In our DFT code's perturbation theory with r²SCAN a polar vibration is too near zero in frequency to fix the permittivity, and that vibration is taken as real and very soft.", "VASP then ran HSE06 on two of the defect's structures and on the perfect cell, with the atoms held. Those are the states that were stable in r²SCAN or might become so, with any other spin that lay lowest in PBEsol but that neither of the two could hold, and the hybrid hasn't tested any other charge. The valence-band top is the perfect cell's highest level, moved by r²SCAN's step from its k-point to the true top, and the gap of 4.3 eV is HSE06's by our DFT code. These values leave out spin–orbit coupling, which narrows the ground state's gap by 0.03 eV.", "The study in r²SCAN has these doubts. Whether a charge more negative than +2 is stable isn't known, since that turns on an energy that this method can't give. The hybrid ran only on its structures, so a level beside a charge of 0 isn't settled here either.", "As the Fermi level rises through the gap, the defect's charge seems to go from +3 to +1, then 0. (+3/+1) isn't settled: at a charge of +2, the search for a trapped electron found only one that has at most a quarter of its orbital on any one atom, and whose depth this method can't give. Such a carrier can still be a small polaron that one atom shares with its neighbours. By r²SCAN or r²SCAN+rVV10, with the self-interaction taken out, most that we examined had over two thirds of their orbital on seven atoms. Whatever that state's energy, the charges +3 and +1 cross 4.11 eV above the valence-band top and 0.18 eV below the conduction-band bottom. The charge of +1 may not be stable at all, since the state at a charge of +2 may lie lower. (+1/0) isn't settled: at a charge of 0, its electron might trap itself in so polar a crystal, and no distortion that would trap it was calculated. It isn't known whether the defect can turn negative.", "Counting from the valence-band top, the study from r²SCAN's energies, in the same gap, has (+3/+1) unsettled at 3.93 eV; (+1/0) not settled. Not all of that study's levels are settled.", "At a charge of +3, it has 9 O at 2.38 to 2.84 Å, and one La atom has moved 1.0 Å away from it. At a charge of +1, it has 9 O at 2.43 to 2.85 Å, and one La atom has moved 0.9 Å away from it.", "Another form of this crystal is 4 meV per atom lower, so this one may be unstable to a distortion that this supercell can't hold."]}, "run_times": {"this_property": ["Our DFT code, r²SCAN single point (52 atoms, 18 k-points): 13 s on 16 vCPUs (AMD EPYC).", "Our DFT code, HSE06 single point (52 atoms, 8 k-points): 3.9 min on 16 vCPUs (AMD EPYC).", "Our DFT code, r²SCAN single point with band energies (52 atoms, 32 k-points, bands at 4 k-points): 14 s on 16 vCPUs (AMD EPYC).", "Our DFT code, r²SCAN DFPT Γ-point phonons, permittivity and Born charges with their ground state (52 atoms, 18 k-points, further k-points of its own for the field's response): 5.3 min on 16 vCPUs (AMD EPYC).", "Our DFT code, r²SCAN DFPT Γ-point phonons with their ground state (52 atoms, 72 k-points): 11 min on 16 vCPUs (AMD EPYC).", "pydefect, finite-size charge corrections, 21 runs: 2 to 12 s each on 4 vCPUs (AMD EPYC), summing to 99 s.", "Its runs, timed or not, include those on the perfect crystal, and the semilocal search for the defect's structures."]}}